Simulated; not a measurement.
{"formula": "C9H11Cu2N15", "space_group": "P-1", "property": "Bader charges", "method": {"name": "r²SCAN+rVV10, with Bader's analysis of the density", "program": "our DFT code", "known_error": "In our tests on over 100 crystals, our DFT code's and VASP's mean charges of an element differed by 0.01 e in the median, and by about 0.3 e at most, in perchlorates, where our DFT code's match a calculation with all the electrons."}, "notes": ["Sites are numbered by element in the order of the structure's list, and are given only where an element's atoms differ by 0.05 e or more.", "A Bader charge is not an oxidation state: in a salt it's usually smaller, and in an alloy it also counts how the atoms share the space.", "Our own script averages the atoms' charges, and gives any maximum of the density on a bond between two like atoms of a non-metal or metalloid to those atoms.", "The remaining notes are on the crystal's structure and ground state.", "r²SCAN makes azides too stable beside N₂. So an azide can seem stable though the real one would release energy by giving off N₂.", "Without a U, the gap in r²SCAN+rVV10 of a compound with moments on an open d shell can be several times too narrow.", "r²SCAN+rVV10 can choose the wrong magnetic order, or give one to a crystal that really has none."], "values": {"mean_charges_e": {"Cu": 1.13, "C": 0.62, "N": -0.66, "H": 0.19}, "charges_of_unlike_sites_e": {"C1": 0.43, "C2": 1.09, "C3": 0.4, "C4": 0.37, "C5": 1.04, "C6": 0.38, "C7": 0.38, "C8": 1.09, "C9": 0.43, "N1": -1.3, "N2": -0.42, "N3": -0.25, "N4": -1.31, "N5": -0.21, "N6": -0.23, "N7": -1.31, "N8": -1.36, "N9": -1.36, "N10": 0.0, "N11": 0.01, "N12": -0.21, "N13": -0.32, "N14": -0.4, "N15": -1.3, "H1": 0.11, "H2": 0.15, "H3": 0.53, "H4": 0.1, "H5": 0.12, "H6": 0.1, "H7": 0.08, "H8": 0.12, "H9": 0.54, "H10": 0.15, "H11": 0.12}, "mean_basin_volumes_Å3": {"Cu": 11.1, "C": 10.1, "N": 13.7, "H": 5.3}}, "structure": {"cell": {"a": 7.548, "b": 8.491, "c": 12.72, "alpha": 84.84, "beta": 80.42, "gamma": 72.65}, "sites": [["Cu", "2i", 0.1604, 0.042, 0.4139], ["Cu", "2i", 0.3103, 0.5445, 0.0826], ["C", "2i", 0.0152, 0.1917, 0.9861], ["C", "2i", 0.1062, 0.3815, 0.8858], ["C", "2i", 0.1801, 0.387, 0.3939], ["C", "2i", 0.2069, 0.1426, 0.9711], ["C", "2i", 0.2119, 0.2887, 0.2384], ["C", "2i", 0.2246, 0.4996, 0.3179], ["C", "2i", 0.2771, 0.2248, 0.6506], ["C", "2i", 0.4451, 0.9644, 0.6462], ["C", "2i", 0.4617, 0.2161, 0.6192], ["N", "2i", 0.0461, 0.659, 0.0676], ["N", "2i", 0.1077, 0.8614, 0.5191], ["N", "2i", 0.1103, 0.9404, 0.2625], ["N", "2i", 0.1721, 0.2543, 0.3429], ["N", "2i", 0.2034, 0.7262, 0.5449], ["N", "2i", 0.2297, 0.8606, 0.2017], ["N", "2i", 0.2444, 0.4363, 0.2195], ["N", "2i", 0.2609, 0.2648, 0.9083], ["N", "2i", 0.2704, 0.0651, 0.6676], ["N", "2i", 0.2567, 0.7275, 0.7889], ["N", "2i", 0.2915, 0.5978, 0.5698], ["N", "2i", 0.3363, 0.6591, 0.8566], ["N", "2i", 0.349, 0.7794, 0.1402], ["N", "2i", 0.4168, 0.5872, 0.929], ["N", "2i", 0.4345, 0.9476, 0.3834], ["H", "2i", 0.0807, 0.8696, 0.9688], ["H", "2i", 0.107, 0.4911, 0.8361], ["H", "2i", 0.1506, 0.0315, 0.694], ["H", "2i", 0.1572, 0.3912, 0.4795], ["H", "2i", 0.1528, 0.3284, 0.6623], ["H", "2i", 0.2152, 0.2077, 0.1769], ["H", "2i", 0.2427, 0.6187, 0.3267], ["H", "2i", 0.3063, 0.0333, 0.9991], ["H", "2i", 0.3987, 0.2618, 0.8815], ["H", "2i", 0.4793, 0.8317, 0.6513], ["H", "2i", 0.4777, 0.6836, 0.4013]], "relaxed_in": "r²SCAN+rVV10", "starting_structure": "a measured one from the Crystallography Open Database"}, "ground_state": {"method": "r²SCAN+rVV10", "program": "our DFT code", "energy_above_hull_meV_per_atom": 306, "magnetic_order": "antiferromagnetic"}, "notes_on_the_results": {"notes": ["The remaining notes are on the crystal's structure and ground state.", "Its volume ends 6% smaller than in the measured structure from which it began. The calculation leaves out thermal and zero-point expansion."]}, "run_times": {"this_property": ["Our DFT code, r²SCAN+rVV10 single point with Bader charges (74 atoms, 60 k-points, spin-polarised): 4.8 min on 16 vCPUs (AMD EPYC)."]}}